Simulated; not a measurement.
{"formula": "Sr3Au3Si", "space_group": "C2/m", "property": "orbital make-up of the electronic states", "method": {"name": "r²SCAN, with Löwdin's projections of the states", "program": "our DFT code", "known_error": "In our tests on 61 crystals, our DFT code and VASP agreed within 0.05 eV on a centre and 1 point on a share nine times in ten, but another choice of orbitals often changes a share by 10 to 60% of itself, and typically moves a centre by 0.1 eV, or by 0.3 for an early metal's d and 0.7 for a metal's p."}, "notes": ["Our DFT code projects the states on free atoms' orbitals, made orthogonal by Löwdin's method, and our own script averages over energy, so counts and shares are approximate.", "A shell's centre is the mean energy of the middle 80% of its filled states, over all its element's atoms, and its marks are the means around their 10% and 90% points. Its count includes its share of the bonds, so a formally empty shell has one too.", "Energies are from the Fermi level, and states are counted down to −12 eV, or −17 for Si 3p. A shell may have gaps between its marks, so its centre is a mean and needn't be a level. Weight in a distant band can pull a mark far out, and the centre too.", "Densities of states are of both spins, and are converged to about 5%, except beside narrow peaks and in dips. Those at the Fermi level are averaged over about 0.1 eV, so beside a steep edge they take in its tail.", "The rest of the states lies in shells that aren't named, such as most elements' outer s, or in no orbital, as between the atoms. Most metals' empty p shells aren't projected on, so their neighbours' counts and shares take in part of that weight.", "The empty d shell of Sr is projected on for the shares, and not for the counts.", "The d shell of Sr is wide enough to take in part of the neighbours' states, so its weight at the Fermi level can be too high.", "These states are calculated without spin–orbit coupling, which would split Au 5d."], "caution": "The crystal's structure or ground state is in some doubt; see the notes after the results.", "structure": {"cell": {"a": 11.565, "b": 4.376, "c": 16.765, "beta": 114.21}, "sites": [["Sr", "4i", 0.0844, 0, 0.408], ["Sr", "4i", 0.0924, 0, 0.9209], ["Sr", "4i", 0.2742, 0, 0.2252], ["Au", "4i", 0.3784, 0, 0.4314], ["Au", "4i", 0.3795, 0, 0.9247], ["Au", "4i", 0.4304, 0, 0.7621], ["Si", "4i", 0.2198, 0, 0.627]], "relaxed_in": "r²SCAN", "starting_structure": "a calculated one from the Alexandria database"}, "values": {"filled_shells": {"Au 5d": {"electrons_per_atom": 9.8, "centre_eV": -4.77, "lower_mark_eV": -5.6, "upper_mark_eV": -3.9}, "Si 3p": {"electrons_per_atom": 3.7, "centre_eV": -2.3, "lower_mark_eV": -5.7, "upper_mark_eV": -0.4}}, "states_at_the_fermi_level_per_eV_per_atom": 0.42, "mean_states_per_eV_per_atom_in_ranges_from_the_fermi_level": {"−1.5 to 0 eV": 0.46, "−0.3 to 0 eV": 0.4, "0 to 0.3 eV": 0.43, "0 to 1.5 eV": 0.58}, "shares_at_the_fermi_level_percent": {"Sr 4d": 45, "Si 3p": 17, "Au 5d": 6, "the rest": 32}, "states_at_the_fermi_level_per_eV_per_atom_of_its_element": {"Sr 4d": 0.45, "Au 5d": 0.054, "Si 3p": 0.49}}, "ground_state": {"method": "r²SCAN", "program": "our DFT code", "energy_above_hull_meV_per_atom": 37, "magnetic_order": "none"}, "notes_on_the_results": {"notes": ["Within 1.5 eV of the Fermi level the density of states, per eV and atom and averaged over about 0.1 eV, is highest (0.68) at +0.90 eV. Within 1.5 eV of the Fermi level it is lowest (0.33) at the lower end of that range.", "The remaining notes are on the crystal's structure and ground state.", "The crystal's relaxation moved far from the starting structure."]}, "run_times": {"this_property": ["Our DFT code, r²SCAN single point with density of states, 2 runs (14 atoms, 9×9×9 k-mesh, 16×16×16 k-mesh for the density of states): 3.0 to 6.4 min each on 16 vCPUs.", "Of these, the runs added for the analysis of the shells (methods run: r²SCAN) used 1.7 vCPU-hours.", "Of these, the runs added for the analysis of the Fermi level (methods run: r²SCAN) used 49 vCPU-minutes.", "A calculation may also rest on runs that weren't added for it."]}}